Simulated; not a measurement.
{"formula": "Ba3Si2", "space_group": "Cmmm", "property": "Bader charges", "method": {"name": "r²SCAN, with Bader's analysis of the density", "program": "our DFT code", "known_error": "In our tests on over 100 crystals, our DFT code's and VASP's mean charges of an element differed by 0.01 e in the median, and by about 0.3 e at most, in perchlorates, where our DFT code's match a calculation with all the electrons."}, "notes": ["Sites are numbered by element in the order of the structure's list, and are given only where an element's atoms differ by 0.05 e or more.", "A Bader charge is not an oxidation state: in a salt it's usually smaller, and in an alloy it also counts how the atoms share the space.", "Our own script averages the atoms' charges, and gives any maximum of the density on a bond between two like atoms of a non-metal or metalloid to those atoms."], "caution": "Some of these results are doubtful; see the notes after them.", "structure": {"cell": {"a": 4.202, "b": 17.428, "c": 5.115}, "sites": [["Ba", "2a", 0, 0, 0], ["Ba", "4j", 0, 0.3445, 0.5], ["Si", "4i", 0, 0.2096, 0]], "relaxed_in": "r²SCAN", "starting_structure": "a calculated one from the Alexandria database"}, "values": {"mean_charges_e": null}, "ground_state": {"method": "r²SCAN", "program": "our DFT code", "energy_above_hull_meV_per_atom": 113, "magnetic_order": "antiferromagnetic"}, "notes_on_the_results": {"notes": ["A run for this analysis departs from the ground state's: a moment differs by 0.17 μB. So one of the two isn't converged, or they are in different states. For that reason its figures, which follow, don't count as the crystal's values.", "Bader charges, in e, as each element's mean: Ba +0.75 and Si −1.13.", "Where an element's atoms differ, their charges by site are: Ba1 +0.19 and Ba2 +1.03.", "The atoms' regions have mean volumes, in Å³, of: Ba 40.4 and Si 33.1.", "The remaining notes are on the crystal's structure and ground state.", "The crystal lies 113 meV per atom above another structure of this formula, one built by analogy with a form of Ba₃Sn₂, in space group P4_32_12.", "Only some starts reach its moments, and DFT often gives such a metal moments that the real one lacks, so this one's may not be real."]}, "run_times": {"this_property": ["Our DFT code, r²SCAN single point with Bader charges, 2 runs (10 atoms, 270 k-points, spin-polarised): 99 s to 2.1 min each on 16 vCPUs (Intel Xeon)."]}}